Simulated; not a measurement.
{"molecule": "Rh(acac)(CO)", "what": "The cross section and rate for the ionisation of (acetylacetonato)(carbonyl)rhodium by electrons, with its polarisability, in the gas", "formula": "C6H7O3Rh", "ligands": {"acac": "acetylacetonato", "CO": "carbonyl"}, "about": "Each species is calculated as one molecule in vacuum, in its lowest form found. Molecules are chosen to fill series, and some have never been made.", "series": ["The ions of M(acac)(CO), in the gas", "The ions of Rh(CO)X, in the gas", "The ions of Rh(acac)L (L neutral), in the gas", "The ions of Rh(acac)(CO)ₙ, in the gas"], "method": {"structure": "The lowest form found of the neutral, a singlet, from starts that the learned potential OrbMol-v2 proposed. It was relaxed in ωB97X-D3(BJ), in PySCF.", "cross_section": "The binary-encounter-Bethe (BEB) model of Kim and Rudd (Phys. Rev. A 50, 3954), a formula with no fitted constant, on the binding and kinetic energies of Hartree–Fock orbitals from PySCF 2.15.1. Those are in def2-TZVP. The level with the largest share (99%) of the orbital that ωB97X-D3(BJ)'s ion lacks is moved to ωB97M-V's vertical ionisation energy, as is any that lies above that, and the others keep Hartree–Fock's energies, which are often too deep. The rates depend strongly on those levels, so they're rougher than the peak. It's the total over all the ions that a collision gives, but leaves out excitation followed by autoionisation. Orbitals of like energies are listed together. Atoms beyond Ne have that basis uncontracted, and SBKJC core potentials, after Huo and Kim (Chem. Phys. Lett. 319, 576). Ionisation from those cores is left out.", "on_G₀W₀'s_levels": "The same sum, on ωB97X-D3(BJ)'s orbitals in that basis, with their binding energies from PySCF's G₀W₀ (density-fitted, by analytic continuation), and with no level moved. Each estimates a band of the photoelectron spectrum, without spin–orbit coupling, though beyond about 20 eV a real band often breaks up into satellites. Levels that DFT puts deeper than 40 eV only keep DFT's energies, and are marked so. A level's make-up is Löwdin's, in the free atoms' orbitals.", "dipole_and_polarisability": "ωB97M-V without its VV10 term, in PySCF, with all electrons in x2c-TZVPPall and diffuse functions. The polarisability is the electronic part alone, from the dipole in small static fields."}, "checks_against_measurements": ["On 1 measured peak cross section of a transition metal's compound, BEB on Hartree–Fock's levels is off by 0.30 Å² (2.0%), but that is too few to judge. BEB on G₀W₀'s levels is off by 9.7%.", "The rates, and the cross sections away from the peak, aren't checked.", "On 23 measured first photoelectron bands of transition metals' compounds (mostly closed shells), G₀W₀ is off by a mean of 0.25 eV (2.6%) and at most 0.7 eV, which passes the limit of 5% that was set beforehand. Their deeper levels aren't checked.", "On 16 measured polarisabilities (of hydrides, halides, three metallocenes and OsO4), ωB97M-V is off by a mean of 0.31 Å³ (3.6%), which passes the limit of 6% that was set beforehand, as do its trends. It had no case like this one, so this counts as unchecked."], "vertical_ionisation_energy_eV": {"ωB97M-V": 7.68, "PBE0-D3(BJ)": 7.58, "r²SCAN-D4": 7.53, "B2GP-PLYP-D3(BJ)": 7.82}, "Hartree–Fock_orbitals_[binding_eV,kinetic_eV,electrons]": [[9.0, 44.4, 2], [9.3, 67.7, 2, "moved to the ionisation energy"], [10.2, 72.6, 2], [10.5, 65.0, 2], [11.3, 75.6, 2], [12.0, 58.2, 2], [13.2, 57.4, 2], [14.1, 47.5, 2], [14.4, 39.5, 2], [14.8, 33.3, 2], [15.3, 42.9, 2], [15.4, 30.7, 2], [16.2, 31.9, 2], [16.4, 47.4, 2], [16.7, 32.6, 2], [17.3, 51.8, 6], [18.2, 38.7, 2], [18.8, 50.0, 2], [20.2, 55.0, 2], [21.8, 66.2, 2], [22.0, 47.9, 2], [26.0, 37.6, 2], [27.6, 40.1, 2], [28.9, 44.7, 2], [37.4, 70.4, 4], [40.7, 77.5, 2], [63.6, 64.8, 6], [101.0, 43.1, 2], [307.1, 436.0, 12], [560.0, 794.4, 6]], "BEB_cross_section_Å²": {"8 eV": 0.0442, "10 eV": 0.482, "12 eV": 1.32, "15 eV": 2.98, "20 eV": 6.97, "30 eV": 13.7, "50 eV": 19.9, "70 eV": 21.7, "100 eV": 21.8, "200 eV": 18.2, "500 eV": 11.1, "1000 eV": 6.85}, "its_peak": {"eV": 85, "Å²": 22.0}, "BEB_rate_coefficient_for_Maxwellian_electrons_m³_per_s": {"kT = 2 eV": {"value": 7.2e-16, "with_the_methods'_highest_and_lowest_ionisation_energies": [6.9e-16, 7.6e-16]}, "kT = 3 eV": {"value": 4.7e-15, "with_the_methods'_highest_and_lowest_ionisation_energies": [4.6e-15, 4.8e-15]}, "kT = 5 eV": {"value": 2.8e-14, "with_the_methods'_highest_and_lowest_ionisation_energies": [2.7e-14, 2.8e-14]}, "kT = 10 eV": {"value": 1.4e-13, "with_the_methods'_highest_and_lowest_ionisation_energies": [1.4e-13, 1.4e-13]}}, "on_G₀W₀'s_levels": {"G₀W₀_levels_[binding_eV,kinetic_eV,electrons,make-up]": [[7.7, 66.2, 2, "81% Rh 4d"], [8.1, 63.0, 2, "49% Rh 4d, 25% C 2p"], [8.4, 68.3, 2, "74% Rh 4d"], [9.2, 75.2, 2, "71% Rh 4d, 22% O 2p"], [9.3, 53.4, 2, "48% Rh 4d, 38% C 2p"], [10.6, 60.9, 2, "54% O 2p, 32% C 2p"], [11.5, 59.2, 2, "53% O 2p"], [12.8, 48.2, 2, "51% O 2p, 27% C 2p"], [13.3, 39.3, 2, "41% C 2p, 31% O 2p"], [13.8, 36.2, 2, "55% C 2p, 30% H 1s"], [14.0, 45.3, 2, "45% C 2p, 23% O 2p"], [14.5, 30.6, 2, "55% C 2p, 35% H 1s"], [14.7, 46.6, 2, "50% C 2p, 35% O 2p"], [15.2, 33.0, 4, "56% C 2p, 22% O 2p"], [15.4, 52.7, 6, "50% O 2p, 31% C 2p"], [16.3, 36.8, 2, "54% C 2p, 20% O 2p"], [16.8, 51.7, 2, "43% O 2p, 37% C 2p"], [17.9, 60.9, 2, "50% O 2p"], [18.7, 60.7, 2, "40% O 2p, 22% C 2s"], [19.5, 48.2, 2, "36% C 2p, 27% C 2s"], [22.7, 38.6, 2, "44% C 2s, 30% C 2p"], [24.1, 41.2, 2, "48% C 2s, 22% C 2p"], [24.8, 45.7, 2, "54% C 2s, 22% C 2p"], [31.7, 71.2, 4, "58% O 2s"], [34.3, 78.6, 2, "58% O 2s"], [55.2, 65.4, 2, "100% Rh 4p", "DFT's"], [56.5, 65.1, 4, "98% Rh 4p", "DFT's"], [89.4, 43.8, 2, "97% Rh 4s", "DFT's"], [281.0, 435.4, 12, "99% C 1s", "DFT's"], [523.8, 793.8, 6, "100% O 1s", "DFT's"]], "BEB_cross_section_Å²": {"8 eV": 0.0487, "10 eV": 0.962, "12 eV": 2.31, "15 eV": 4.66, "20 eV": 9.91, "30 eV": 17.6, "50 eV": 24.3, "70 eV": 26.1, "100 eV": 25.8, "200 eV": 21.2, "500 eV": 12.8, "1000 eV": 7.84}, "its_peak": {"eV": 80, "Å²": 26.2}, "BEB_rate_coefficient_for_Maxwellian_electrons_m³_per_s": {"kT = 2 eV": 1.2e-15, "kT = 3 eV": 7.4e-15, "kT = 5 eV": 4e-14, "kT = 10 eV": 1.9e-13}, "agreement": "Its first level, at 7.66 eV, is 1% below ωB97M-V's vertical ionisation energy without its spin–orbit shift. Its peak is 19% above that on Hartree–Fock's levels, and its rate at kT = 3 eV is 57% above theirs."}, "in_ωB97M-V": {"dipole_moment_D": 2.93, "mean_polarisability_Å³": 18.2}, "atoms_in_ωB97X-D3(BJ)_Å": "Rh 0.000 0.000 0.000; C 3.741 -0.589 -1.928; C 2.305 -0.831 -1.526; O 1.851 0.041 -0.713; C 1.621 -1.941 -2.053; C 0.290 -2.298 -1.776; C -0.309 -3.524 -2.419; O -0.490 -1.656 -1.000; H 4.370 -0.579 -1.024; H 3.820 0.405 -2.393; H 4.114 -1.350 -2.625; H 2.176 -2.582 -2.738; H -0.650 -4.212 -1.630; H 0.402 -4.042 -3.075; H -1.195 -3.227 -3.000; C 0.364 1.536 0.967; O 0.609 2.486 1.558", "run_times": ["ωB97X-D3(BJ) relaxations of a neutral species, with its vibrations, and its single points in four functionals and with spin–orbit coupling, and its ions at that structure, its Hartree–Fock orbitals and its dipole in small fields, in PySCF (17 atoms): 1,841 s on 8 vCPUs (AMD EPYC).", "ωB97X-D3(BJ) single points of a neutral and its cation, with the neutral's Hartree–Fock orbitals and G0W0 levels, in PySCF (17 atoms): 221 s on 8 vCPUs (AMD EPYC)."]}